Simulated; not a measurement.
{"formula": "PaHTe2", "space_group": "R3m", "property": "refractive index and optical absorption", "method": {"name": "r²SCAN+rVV10 by independent particles, moved to HSE06's gap, without excitons, local fields, phonons or spin–orbit coupling", "program": "dft", "known_error": "In our tests on 54 crystals with direct gaps over 1.2 eV, it missed the refractive index measured below the gap by 3% on average, while Abbe numbers were about a quarter too high, and absorption near the edge was often only half the measured."}, "notes": ["Local fields would lower the index and the absorption most for light polarised perpendicular to its layers. In our tests on four layered semiconductors, that index less the one within the layers was 0.2 to 0.6 too high, so a large birefringence may be half the real one, and a small one many times too small or of the wrong sign. If p, d or f levels of Pa and Te form a band edge, spin–orbit coupling mixes them, which can brighten a weak or forbidden transition, though not one that parity forbids, and can shrink the spread between polarisations. r²SCAN+rVV10 misplaces the f levels of Pa, so the transitions from or to them are unreliable.", "The onsets share the error of HSE06's gap. In our three tests on gaps that end in an empty f level, HSE06 without spin–orbit coupling lay 0 to 1.1 eV above the measured optical gap.", "Coordinates of k are in the reciprocal axes of the conventional cell.", "The remaining notes are on the crystal's structure and ground state.", "Few compounds of Pa have been made, so a missing competing phase is likelier than usual.", "Without spin–orbit coupling, a narrow gap in r²SCAN+rVV10 of a compound of Sb, Te, Hg or Tl can be too wide as well as too narrow.", "With spin–orbit coupling a gap in r²SCAN+rVV10 is usually too narrow, so it needn't be nearer the real one than the gap without."], "caution": "Some of these results are doubtful; see the notes after them.", "structure": {"cell": {"a": 4.005, "c": 21.947}, "sites": [["Pa", "3a", 0, 0, 0], ["H", "3a", 0, 0, 0.3332], ["Te", "3a", 0, 0, 0.5751], ["Te", "3a", 0, 0, 0.758]], "relaxed_in": "r²SCAN+rVV10", "starting_structure": "a calculated one from the Alexandria database"}, "values": {"refractive_index_at_long_wavelengths": 3.38, "electronic_permittivity": 11.4, "refractive_index_at_589_nm": 5.39, "refractive_index_at_589_nm_by_polarisation": {"across c": 5.81, "along c": 4.43}, "birefringence_at_long_wavelengths": 0.179, "birefringence_at_589_nm": 1.385, "abbe_number": null, "onset_of_direct_absorption_at_1_per_μm_eV": 1.85, "onset_above_band_gap_eV": 0.35, "onset_of_direct_absorption_at_10_per_μm_eV": 2.06, "direct_absorption_at_589_nm_per_μm": 17, "efficiency_of_an_ideal_solar_cell_0.5_μm_thick_by_direct_absorption_percent": 19.9}, "ground_state": {"method": "r²SCAN+rVV10", "program": "dft", "energy_above_hull_meV_per_atom": 0, "magnetic_order": "none"}, "notes_on_the_results": {"notes": ["Every transition is moved up by 0.55 eV, which makes the least direct gap 1.84 eV, as in HSE06. The band gap in HSE06 is 1.50 eV, and without phonons nothing is absorbed between the two.", "The transition across r²SCAN+rVV10's least direct gap, at a point near k = (0.13, 0.13, 0), is weak: its Kane energy 2|p|²/m is 0.11 eV, as a mean over polarisations (0.00 across c and 0.32 along c). The first transition at that point whose mean Kane energy is 1 eV or more lies 2.72 eV higher.", "Some polarisation reaches 1 per μm at 1.84 eV, and at 1.92 eV all of them do, a spread of 0.08 eV. By axis, it is first reached at 1.92 eV across c and 1.84 eV along c.", "Up to 9 eV, the mean ε₂, smoothed by 0.1 eV, has peaks of 23 at 2.4 eV and 13 at 6.0 eV.", "Light of 589 nm lies above the direct gap, so the index there is the real part of a complex one, which we haven't tested and which can change fast with the wavelength. The mean index doesn't rise from 656 nm to 486, where it is 4.60 and 3.56, so it has no Abbe number.", "Sunlight (AM1.5G) offers 29.0 mA/cm² above the band gap of 1.50 eV, of which a film 500 nm thick on a mirror, with no reflection at its front, absorbs 18.1 by direct transitions. With only the radiative loss of a perfect absorber with that gap, a film's efficiency would be 19.9%. With so indirect a gap a real film also absorbs with a phonon's help, as silicon does, and could be far more efficient.", "Spin–orbit coupling, which is left out, narrows the least direct gap by 0.19 eV, and may move the onsets by as much."]}, "run_times": {"this_property": ["HSE06 single point with band energies (4 atoms, 196 k-points, bands at 9 k-points): 1.7 min on 16 vCPUs (AMD EPYC).", "r²SCAN+rVV10 single point with independent-particle optics (4 atoms, 196 k-points, 55 bands, k·p interpolation between the k-points): 17 s on 4 vCPUs (AMD EPYC).", "r²SCAN+rVV10 single point with independent-particle optics (4 atoms, 196 k-points, 1 k-point for the optics, 19 empty bands): 12 s on 4 vCPUs (AMD EPYC).", "Together these used 29 vCPU-minutes."]}}